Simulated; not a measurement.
{"formula": "YCuZrS4", "space_group": "Imma", "property": "orbital make-up of the electronic states", "method": {"name": "r²SCAN, with Löwdin's projections of the states", "program": "our DFT code", "known_error": "In our tests on 61 crystals, our DFT code and VASP agreed within 0.05 eV on a centre and 1 point on a share nine times in ten, but another choice of orbitals often changes a share by 10 to 60% of itself, and typically moves a centre by 0.1 eV, or by 0.3 for an early metal's d and 0.7 for a metal's p."}, "notes": ["Our DFT code projects the states on free atoms' orbitals, made orthogonal by Löwdin's method, and our own script averages over energy, so counts and shares are approximate.", "A shell's centre is the mean energy of the middle 80% of its filled states, over all its element's atoms, and its marks are the means around their 10% and 90% points. Its count includes its share of the bonds, so a formally empty shell has one too.", "The shares of the highest filled and the lowest empty state are means over any states that are degenerate with them. Those within 0.3 eV can differ, since a flatter band nearby can outweigh that state.", "The rest of the states lies in shells that aren't named, such as most elements' outer s, or in no orbital, as between the atoms. Most metals' empty p shells aren't projected on, so their neighbours' counts and shares take in part of that weight.", "The d shell of Y is wide enough to take in part of the neighbours' states, so its weight in the filled states can be too high.", "The remaining notes are on the crystal's structure and ground state.", "r²SCAN puts Cu's and Ag's filled d levels too high, so such a compound's gap is typically 0.6 to 1.1 eV too narrow, and can close."], "values": {"filled_shells": {"Y 4d": {"electrons_per_atom": 1.8, "centre_eV": null, "lower_mark_eV": null, "upper_mark_eV": -1.2}, "Cu 3d": {"electrons_per_atom": 9.7, "centre_eV": -1.43, "lower_mark_eV": -3.4, "upper_mark_eV": -0.6}, "Zr 4d": {"electrons_per_atom": 2.6, "centre_eV": null, "lower_mark_eV": null, "upper_mark_eV": -1.1}, "S 3p": {"electrons_per_atom": 4.7, "centre_eV": -3.14, "lower_mark_eV": -4.6, "upper_mark_eV": -1.2}}, "shares_within_0.3_eV_of_the_valence_band_top_percent": {"S 3p": 48, "Cu 3d": 44, "Zr 4d": 3, "Y 4d": 1, "the rest": 3}, "shares_within_0.3_eV_of_the_conduction_band_bottom_percent": {"Zr 4d": 49, "S 3p": 14, "Y 4d": 11, "Cu 3d": 7, "the rest": 18}, "shares_of_the_highest_filled_state_percent": {"S 3p": 55, "Cu 3d": 42, "the rest": 3}, "shares_of_the_lowest_empty_state_percent": {"Zr 4d": 52, "Y 4d": 15, "S 3p": 7, "Cu 3d": 3, "the rest": 23}}, "structure": {"cell": {"a": 7.468, "b": 7.609, "c": 10.706}, "sites": [["Y", "4a", 0, 0, 0], ["Cu", "4e", 0, 0.25, 0.6218], ["Zr", "4c", 0.25, 0.25, 0.25], ["S", "8h", 0, 0.0113, 0.2548], ["S", "8i", 0.2446, 0.25, 0.4891]], "relaxed_in": "r²SCAN", "starting_structure": "a calculated one from the Alexandria database"}, "ground_state": {"method": "r²SCAN", "program": "our DFT code", "energy_above_hull_meV_per_atom": 8, "magnetic_order": "none"}, "notes_on_the_results": {"notes": ["Part of Y 4d lies far down, among the s bands, which pull its lower mark down to −12.7 eV, and can pull its centre too, which comes out at −4.13 eV, so neither is given as a value.", "Part of Zr 4d lies far down, among the s bands, which pull its lower mark down to −10.1 eV, and can pull its centre too, which comes out at −3.77 eV, so neither is given as a value.", "Energies are from the valence-band top, and states are counted down to −12 eV, or −17 for Y 4d, Zr 4d and S 3p. A shell may have gaps between its marks, so its centre is a mean and needn't be a level. Weight in a distant band can pull a mark far out, and the centre too."]}, "run_times": {"this_property": ["Our DFT code, r²SCAN single point with density of states (14 atoms, 6×6×6 k-mesh, 11×11×11 k-mesh for the density of states): 37 s on 16 vCPUs (AMD EPYC)."]}}